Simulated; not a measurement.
{"formula": "FrRbBr2", "space_group": "R-3m", "property": "electric field gradients and quadrupole couplings", "method": {"name": "r²SCAN+rVV10", "program": "dft", "known_error": "In our tests on 74 crystals, 83 quadrupole couplings of various elements lay typically 10% from the measured ones, and within 25% four times in five, though small ones can be far off."}, "notes": ["The gradients are for atoms at rest. Vzz is the tensor's principal value of largest size. A coupling is the size of eQVzz/h, for the isotope's tabulated quadrupole moment Q (Stone, IAEA, INDC(NDS)-0833, 2021).", "We haven't compared a gradient at Fr with measurement, so the known error doesn't cover it.", "The values leave out spin–orbit coupling.", "The remaining notes are on the crystal's structure and ground state.", "Rough estimates, from structures that learned potentials relaxed, put some other structures of this formula higher, and DFT didn't calculate them.", "Nearly all the compounds of Fr from which the hull is built are copies of like elements' compounds, so a missing competing phase is likelier than usual.", "The gap of a halide in r²SCAN+rVV10 is typically 25 to 35% too narrow, by our tests.", "With spin–orbit coupling a gap in r²SCAN+rVV10 is usually too narrow, so it needn't be nearer the real one than the gap without."], "values": {"sites": {"Fr": {"Vzz_1e21_V_per_m2": -8.71, "asymmetry": 0.0}, "Rb": {"Vzz_1e21_V_per_m2": 1.12, "asymmetry": 0.0, "isotope": "87Rb", "quadrupole_coupling_size_MHz": 3.61, "highest_NQR_line_MHz": 1.81}, "Br": {"Vzz_1e21_V_per_m2": 0.036, "asymmetry": 0.0, "Vzz_axis": "along c", "isotope": "79Br", "quadrupole_coupling_size_MHz": 0.272, "highest_NQR_line_MHz": 0.136}}}, "structure": {"cell": {"a": 4.989, "c": 24.927}, "sites": [["Fr", "3a", 0, 0, 0], ["Rb", "3b", 0, 0, 0.5], ["Br", "6c", 0, 0, 0.2426]], "relaxed_in": "r²SCAN+rVV10", "starting_structure": "a guess, made by putting other elements into another crystal's structure, with its cell estimated from like compounds, by learned potentials and a fit to DFT's volumes"}, "ground_state": {"method": "r²SCAN+rVV10", "program": "dft", "energy_above_hull_meV_per_atom": 34, "magnetic_order": "none"}, "notes_on_the_results": {"notes": ["By Löwdin's projections, Br's p orbital along the axis of Vzz holds 1.93 electrons, and the two across it 1.93 each on average. These counts move charge from anions to cations, so they compare only between sites with like neighbours, and to about 0.03 electron. In our tests an imbalance of under 0.2 electron followed the gradient poorly."]}, "run_times": {"this_property": ["r²SCAN+rVV10 single point with electric field gradients (4 atoms, 256 k-points): 9 s on 4 vCPUs (AMD EPYC).", "r²SCAN+rVV10 single point (4 atoms, 256 k-points): 16 s on 4 vCPUs (Intel Xeon).", "Together these used 1.7 vCPU-minutes."]}}